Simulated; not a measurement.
{"formula": "KUSiO5", "space_group": "C2/c", "property": "effective masses", "method": {"name": "r²SCAN+U without spin–orbit coupling or phonons, as the bare bands' conductivity masses, averaged over each edge's carriers at 300 K", "program": "The DFT code and BoltzTraP2 26.3.1"}, "notes": ["A carrier's mass is the harmonic mean over directions.", "The distance to the next band is the least at one k-point, among the states within 0.1 eV of the edge.", "The moments are held in their order, which a real crystal may have lost at 300 K. Another order, even of nearly the same energy, can halve or double a heavy mass.", "Values are capped at 50 mₑ. A heavier mass is only rough, and the interpolation's noise can make it far too light.", "These masses can depend strongly on the U, and with the same U two codes differed by a quarter in one of our tests. Real carriers in such a crystal may hop as small polarons, which are left out.", "In reality an actinide's 5f bands are much changed by spin–orbit coupling and by correlation, which are left out, so the figures for any edge that is made of them are only a rough guide.", "Coordinates of k are in the reciprocal axes of the conventional cell.", "The remaining notes are on the crystal's structure and ground state.", "The ground state's moments on uranium are the spins alone, without the orbital moments that spin–orbit coupling brings. The real moments on uranium, and their order, may be quite different, or they may vanish.", "In our tests on UO₂, CeO₂ and CeF₃, the gap in r²SCAN+U was about 1 to 3 eV too narrow (against the measured gaps in Chen and Kaltsoyannis, J. Phys. Chem. C 126, 11426, 2022; Lukens et al., Chemical Science, 2023; and Itoh et al., Journal of Luminescence, 2009).", "With spin–orbit coupling a gap in r²SCAN+U is usually too narrow, so it needn't be nearer the real one than the gap without.", "r²SCAN+U can choose the wrong magnetic order, or give one to a crystal that really has none."], "caution": "Some of these results are doubtful; see the notes after them.", "values": {"electron_mass_mₑ": 4.9, "electron_masses_by_direction_mₑ": {"at 3° from c": 2.4, "along b": 8.3, "at 3° from the normal to the bc plane": 15}, "electron_density_of_states_mass_mₑ": 10, "effective_density_of_conduction_states_at_300_K_per_cm3": 7.9e+20, "conduction_bottom_at": "zone-boundary point k = (0.5, 0.5, 0)", "distance_to_the_next_conduction_band_of_its_spin_eV": 0.01, "hole_mass_mₑ": "over 50", "hole_masses_by_direction_mₑ": {"along b": "over 50", "at 5° from [10−1]": "over 50", "along [101]": "over 50"}, "hole_density_of_states_mass_mₑ": 38, "effective_density_of_valence_states_at_300_K_per_cm3": 5.9e+21, "valence_top_at": "zone-boundary point k = (0.5, 0.5, 0)", "distance_to_the_next_valence_band_of_its_spin_eV": 0.89}, "structure": {"cell": {"a": 7.194, "b": 9.441, "c": 7.887, "beta": 115.3}, "sites": [["K", "4e", 0, 0.3375, 0.25], ["U", "4a", 0, 0, 0], ["Si", "4e", 0, 0.687, 0.25], ["O", "4e", 0, 0.0693, 0.25], ["O", "8f", 0.0836, 0.2117, 0.6271], ["O", "8f", 0.185, 0.4176, 0.8885]], "relaxed_in": "r²SCAN+U (U = 1 eV on uranium)", "starting_structure": "a calculated one from the Alexandria database"}, "ground_state": {"method": "r²SCAN+U", "program": "dft", "energy_above_hull_meV_per_atom": 42, "magnetic_order": "antiferromagnetic"}, "notes_on_the_results": {"notes": ["The conduction band comes within 0.02 eV of its bottom at the zone-boundary point k = (0.5, 0.5, 0) too.", "Holes, whose edge lies at the zone-boundary point k = (0.5, 0.5, 0): 580 mₑ along b, 960 at 5° from [10−1] and 1400 along [101], with a harmonic mean of 850. Their density-of-states mass, with all bands and valleys, is 37.9 mₑ. At the edge's own wavevector, the next band of its spin lies 0.95 eV lower. Among the states within 0.1 eV of the edge, that vertical distance falls to about 0.89 eV.", "HSE06 puts the conduction bottom at Γ, so the electrons' masses may differ from these.", "HSE06 puts the valence top at Γ, so the holes' masses may differ from these."], "on_the_method": {"known_error": "We have no test on magnets or on bands as narrow as its electrons' and holes', whose masses depend strongly on the functional and the U, and whose real carriers often hop as small polarons."}}, "run_times": {"this_property": ["r²SCAN+U single point with band energies, 5 runs (16 atoms, 160 k-points, spin-polarised): from 56 s (bands at 123 k-points) to 1.9 min (bands at 320 k-points) on 16 vCPUs (Intel Xeon), summing to 7.2 min.", "BoltzTraP2, band interpolation and Boltzmann transport (16 atoms, 18 bands, 544 irreducible k-points): 17 s on 4 vCPUs (AMD EPYC).", "Together these used 1.9 vCPU-hours."]}}